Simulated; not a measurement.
{"formula": "ZrMn2Al5", "space_group": "I4/mmm", "property": "Bader charges", "method": {"name": "r²SCAN, with Bader's analysis of the density", "program": "our DFT code", "known_error": "In our tests on over 100 crystals, our DFT code's and VASP's mean charges of an element differed by 0.01 e in the median, and by about 0.3 e at most, in perchlorates, where our DFT code's match a calculation with all the electrons."}, "notes": ["Sites are numbered by element in the order of the structure's list, and are given only where an element's atoms differ by 0.05 e or more.", "A Bader charge is not an oxidation state: in a salt it's usually smaller, and in an alloy it also counts how the atoms share the space.", "Our own script averages the atoms' charges, and gives any maximum of the density on a bond between two like atoms of a non-metal or metalloid to those atoms.", "Electrons between the atoms, as in an electride, count as an atom's unless the density has a maximum there.", "The remaining notes are on the crystal's structure and ground state.", "r²SCAN can give a metal moments that are too large, or that the real one lacks, and can choose the wrong order."], "values": {"mean_charges_e": {"Zr": 0.81, "Mn": -0.74, "Al": 0.13}, "charges_of_unlike_sites_e": {"Al1": -0.37, "Al2": 0.26}, "mean_basin_volumes_Å3": {"Zr": 16.4, "Mn": 16.6, "Al": 14.6}}, "structure": {"cell": {"a": 3.973, "c": 15.551}, "sites": [["Zr", "2a", 0, 0, 0], ["Mn", "4e", 0, 0, 0.2428], ["Al", "2b", 0, 0, 0.5], ["Al", "8g", 0, 0.5, 0.1385]], "relaxed_in": "r²SCAN", "starting_structure": "a calculated one from the Open Quantum Materials Database"}, "ground_state": {"method": "r²SCAN", "program": "our DFT code", "energy_above_hull_meV_per_atom": 0, "magnetic_order": "ferromagnetic"}, "run_times": {"this_property": ["Our DFT code, r²SCAN single point with Bader charges (8 atoms, 784 k-points, spin-polarised): 63 s on 4 vCPUs (AMD EPYC)."]}}